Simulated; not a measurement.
{"subject": "Diffusion of one Co adatom on Ta(110) with Pd in a quarter of its top layer", "series": ["Adatoms on Ta(110) with Pd in a quarter of its top layer, in which the adatom changes", "Co adatoms on Ta(110), with a solute in a quarter of its top layer, in which the solute changes"], "substrate": "The cell has Pd₄Ta₆₀ and one adatom, in 11.41 × 11.41 Å at 109°, and is 22.5 Å high. It was cut from the bcc crystal (a = 3.294 Å in r²SCAN+rVV10), with close-packed rows along x, and its lowest 32 atoms are held. The added element's arrangement is a chosen model, p(2×2), and wasn't compared with others, such as mixed, clustered or misfitted ones. The clean slab was relaxed in each semilocal method, also from one random shake, which found nothing lower by over 0.02 eV. No other reconstruction was tried, whatever the real face does.", "method": {"r²SCAN+rVV10": "Plane-wave PAW in the DFT code, with a cutoff of 510 eV (the middle of a smooth one), 3 × 3 k-points centred on Γ, Gaussian smearing of 0.15 eV extrapolated to zero, and a dipole correction. Spin is collinear, with a free moment. Each site and saddle is converged to 0.03 eV/Å on DFT's own forces, and each saddle's DFT curvature along its path is negative or nearly zero, unless a doubt says otherwise. Forces had an SCF tolerance of 1e-6 eV an atom, which is looser than the default. Each energy had the default, and the program's search for lower electronic states.", "PBEsol": "Converged in the same way at its own lattice constant (-0.4%), with a cutoff of 420 eV. r²SCAN+rVV10's points didn't give its barriers, so it had a search of its own, from those paths.", "RPBE": "Converged in the same way at its own lattice constant (+1.4%), with a cutoff of 420 eV. r²SCAN+rVV10's points didn't give its barriers, so it had a search of its own, from those paths.", "search": "The learned potential PET-OMat-S v1.0.0, corrected to this case's 44 r²SCAN+rVV10 points, proposed the structures. From 13 unlike places it found 2 sites and traced 4 paths between sites, and 5 exchanges with one surface atom, of which DFT followed the lowest if it came within about 0.6 eV of the hops. Every energy here is DFT's, but which sites a saddle joins, and the stability of each point in other directions, rest on that corrected potential.", "left_out": "The energies have no zero-point or thermal part, and no spin–orbit coupling. The cell is neutral, and the surface has no defects but those named."}, "known_errors": ["No measurement on a strained, capped, alloyed or partly covered metal was compared. Against 87 measured barriers on flat faces, mostly of metals, r²SCAN+rVV10's median error is 26% (0.08 eV), more often too high than too low, which misses our mark of 20%. Between cases that share an adatom or a substrate and differ by over 0.1 eV, it has the right order in 169 of 186 pairs, with a mean error of 47% of the mean difference. The measurements have errors too, and those of different laboratories sometimes differ severalfold. On the 67 that all three have, the median errors are 25% in r²SCAN+rVV10, 26% in PBEsol and 19% in RPBE.", "Against 26 measured adsorption energies of metal atoms, nearly all on metals, r²SCAN+rVV10's median error is 26% (0.53 eV; always guessing the measured median gives 15%), and it binds too strongly in 21. That misses our mark of 10%.", "A harder search from other starts, begun on another potential, was made for 24 random cases of this sort. It changed none of 31 barriers by over 0.03 eV, and 2 more had a value in only one of the searches. Rearranged structures are only met by chance, and it met one over 0.1 eV below the usual search's lowest in 1 of those cases. In one its lowest site was 1.6 eV (20%) higher.", "In 15 random cases on flat metals, two more layers with a finer k-mesh and more vacuum changed barriers by a mean of 0.01 eV (2% of their mean size) and at most 0.03 eV, and adsorption energies by a mean of 0.04 eV (1% or less of their mean size) and at most 0.14 eV. In 1 case the larger cell gave no barrier. In one more the two cells' lowest sites were unlike structures, 2.8 eV apart.", "In 11 random cases on flat metals, a wider cell changed barriers by a mean of 0.01 eV (3% of their mean size) and at most 0.07 eV, and adsorption energies by a mean of 0.04 eV (1% of their mean size) and at most 0.11 eV. In one more the two cells' lowest sites were unlike structures, 1.1 eV apart."], "meanings": "An adsorption energy is from the clean slab and the free atom, and is negative where the atom binds. A barrier for hopping is the highest saddle on the lowest route that was found from the adatom's lowest site to a copy of it, less that site's energy. A structure counts as rearranged, and not as a site, if an atom of the slab has left its place, or if the adatom lies over 2 Å below where it would touch the slab from above (by covalent radii). In an exchange the adatom takes a surface atom's place, and that atom becomes the adatom. Its barrier also counts from the lowest site.", "doubts": ["Some of these results are doubtful; see the notes after them."], "energies_eV": {"barrier for hopping, in the easiest direction": {"r²SCAN+rVV10": 0.7, "PBEsol": 0.805, "RPBE": 0.755}, "barrier for exchange with a surface atom": {"r²SCAN+rVV10": 0.98, "PBEsol": 0.671, "RPBE": 0.83}, "adsorption energy": {"r²SCAN+rVV10": -4.355, "PBEsol": -5.12, "RPBE": -3.931}}, "agreement_between_methods": ["The barrier for hopping spans 0.105 eV among these 3 methods, or 14% of their mean size.", "The adsorption energy spans 1.189 eV among these 3 methods, or 27% of their mean size.", "Of the easiest hop and exchange, the easiest hop is lower in r²SCAN+rVV10 and RPBE, while exchange is lower in PBEsol.", "They agree on the sign of each energy that more than one of them gives."], "rates_per_second": {"about": "At 25, 100, 250 and 400 °C, for crossing one copy of that saddle from the site that its barrier counts from, by transition-state theory with no tunnelling or recrossing. Every method takes r²SCAN+rVV10's prefactors, which treat the adatom alone, on a held slab, as a quantum harmonic oscillator. The prefactors haven't been checked against measurements, and an error of 0.1 eV in a barrier changes a rate 49-fold at 25 °C and 5.6-fold at 400 °C.", "hopping, in the easiest direction": {"prefactor": "3.7e12, 3.7e12, 3.7e12, 3.6e12 (from vibrations of 3.3, 4.9 and 5.2 THz at the site, and 4.3 and 5.3 THz across the saddle)", "r²SCAN+rVV10": "5.4e0, 1.3e3, 6.6e5, 2.1e7", "PBEsol": "9.1e-2, 4.9e1, 6.4e4, 3.4e6", "RPBE": "6.4e-1, 2.3e2, 1.9e5, 8.1e6", "fastest_over_slowest": "60, 26, 10, 6.1"}, "exchange with a surface atom": {"prefactor": "3.7e12, 3.7e12, 3.7e12, 3.6e12 (assumed to be that for hopping in the easiest direction, so these rates may be tenfold off or more)", "r²SCAN+rVV10": "1.0e-4, 2.1e-1, 1.3e3, 1.7e5", "PBEsol": "1.7e1, 3.2e3, 1.3e6, 3.5e7", "RPBE": "3.4e-2, 2.3e1, 3.7e4, 2.2e6", "fastest_over_slowest": "1.7e5, 1.5e4, 9.5e2, 2.1e2"}}, "routes_in_r²SCAN+rVV10": {"barrier for hopping, in the easiest direction": "Routes of this height span the whole plane. On the corrected potential one of them has 2 moves, of 2.5 and 3.2 Å, and advances by (1.9, -5.4) Å.", "barrier for exchange with a surface atom": "On the corrected potential the Pd atom that is pushed out ends 3.1 Å from where the adatom was."}, "sites_and_saddles_in_r²SCAN+rVV10": {"lowest site": {"place": "a long bridge (the lattice's own site)", "nearest_neighbours_A": "1 Ta at 2.41, 1 Pd at 2.49, 2 Ta at 2.63", "height_over_the_clean_slab's_outermost_atom_A": 1.5, "most_displaced_atom_of_the_slab": "Ta, by 0.29 Å", "adatom's_Bader_charge_e": -0.38, "adatom's_Hirshfeld_moment_muB": 1.8, "cell's_moment_muB": 1.81, "change_in_the_work_function_eV": -0.08, "atoms_around_the_adatom_A": "Co 0.00 0.00 0.00; Ta -1.10 -1.56 -1.48; Pd 1.11 1.57 -1.58; Ta 1.77 -1.29 -1.46; Ta -1.81 1.23 -1.46; Ta 0.00 0.00 -3.68"}, "saddle of the hop": {"energy_over_the_lowest_site_eV": 0.7, "place": "a short bridge", "nearest_neighbours_A": "1 Ta at 2.41, 1 Pd at 2.42", "height_over_the_clean_slab's_outermost_atom_A": 1.76, "most_displaced_atom_of_the_slab": "Pd, by 0.17 Å", "adatom's_Bader_charge_e": -0.17, "adatom's_Hirshfeld_moment_muB": 2.05, "cell's_moment_muB": 2.0, "change_in_the_work_function_eV": -0.17, "adatom's_rough_share_of_the_motion_along_the_path": 0.96, "atoms_around_the_adatom_A": "Co 0.00 0.00 0.00; Ta -1.63 0.13 -1.77; Pd 1.53 0.10 -1.88; Ta -0.51 -2.48 -1.69; Ta 0.40 2.71 -1.69; Ta 2.33 -2.61 -1.73; Ta -2.45 2.84 -1.75; Ta 0.40 -1.23 -3.98"}, "saddle of the exchange": {"energy_over_the_lowest_site_eV": 0.98, "nearest_neighbours_A": "1 Pd at 2.29, 1 Ta at 2.37, 3 Ta at 2.44", "height_over_the_clean_slab's_outermost_atom_A": 0.24, "most_displaced_atom_of_the_slab": "Pd, by 1.16 Å, with its neighbours 1 Co at 2.29, 2 Ta at 2.60, 1 Ta at 2.65, 1 Ta at 2.70 Å", "adatom's_Bader_charge_e": -0.89, "adatom's_Hirshfeld_moment_muB": 0.79, "cell's_moment_muB": 0.78, "change_in_the_work_function_eV": 0.12, "adatom's_rough_share_of_the_motion_along_the_path": 0.33, "atoms_around_the_adatom_A": "Co 0.00 0.00 0.00; Pd 1.31 1.86 0.21; Ta -1.37 -1.93 -0.14; Ta -0.28 -0.39 -2.39; Ta 1.56 -1.87 -0.20; Ta -2.28 0.85 -0.20; Ta 2.62 -0.31 -2.36; Ta -1.17 2.37 -2.36; Ta 1.73 2.45 -2.39; Ta 0.67 -3.04 -2.47; Ta 3.79 1.19 -0.20; Ta -3.09 -0.38 -2.47; Ta -0.14 3.97 -0.20"}, "end of the exchange": {"nearest_neighbours_A": "1 Ta at 2.50, 1 Pd at 2.51, 1 Ta at 2.66, 2 Ta at 2.68, 2 Ta at 2.81", "height_over_the_clean_slab's_outermost_atom_A": -0.23, "most_displaced_atom_of_the_slab": "Pd, by 2.32 Å, with its neighbours 1 Co at 2.51, 1 Ta at 2.60, 2 Ta at 2.72 Å", "place": "in the place of the atom that it pushed out", "adatom's_Bader_charge_e": -0.72, "adatom's_Hirshfeld_moment_muB": 1.36, "cell's_moment_muB": 1.11, "change_in_the_work_function_eV": -0.08, "atoms_around_the_adatom_A": "Co 0.00 0.00 0.00; Ta -0.86 -1.21 -2.01; Pd 0.94 1.33 1.91; Ta 1.04 1.47 -1.95; Ta 1.02 -2.47 0.22; Ta -2.67 0.14 0.22; Ta 2.79 0.21 0.26; Ta -0.73 2.70 0.26; Ta 2.02 -1.22 -2.00; Ta -1.83 1.49 -2.00; Ta -1.81 -2.55 0.22; Ta 2.10 2.97 0.26"}, "other site 1": {"energy_over_the_lowest_site_eV": 0.261, "place": "0.4 Å from a threefold site", "nearest_neighbours_A": "2 Ta at 2.41, 1 Ta at 2.57", "height_over_the_clean_slab's_outermost_atom_A": 1.72, "most_displaced_atom_of_the_slab": "Ta, by 0.08 Å", "adatom's_Bader_charge_e": -0.56, "adatom's_Hirshfeld_moment_muB": 1.54, "cell's_moment_muB": 2.05, "change_in_the_work_function_eV": -0.15, "atoms_around_the_adatom_A": "Co 0.00 0.00 0.00; Ta -0.63 -1.58 -1.71; Ta 1.28 1.12 -1.71; Ta -1.60 1.13 -1.66; Pd 2.24 -1.58 -1.79; Ta 0.31 -0.22 -3.97"}}, "in_the_other_searches": {"PBEsol": {"lowest site": {"place": "0.2 Å from a threefold site", "nearest_neighbours_A": "2 Ta at 2.36, 1 Ta at 2.43", "size_of_the_adatom's_moment_muB": 0.0}, "saddle of the easiest hop": {"place": "a short bridge", "nearest_neighbours_A": "1 Ta at 2.26, 1 Pd at 2.38", "size_of_the_adatom's_moment_muB": 1.38}}, "RPBE": {"lowest site": {"place": "0.2 Å from a threefold site", "nearest_neighbours_A": "1 Ta at 2.41, 1 Ta at 2.42, 1 Ta at 2.48", "size_of_the_adatom's_moment_muB": 0.44}, "saddle of the easiest hop": {"place": "a short bridge", "nearest_neighbours_A": "1 Ta at 2.35, 1 Pd at 2.45", "size_of_the_adatom's_moment_muB": 1.72}}}, "clean_surface": {"work_function_eV": {"r²SCAN+rVV10": 4.55, "PBEsol": 4.51, "RPBE": 4.25}, "top_layer's_d_band_centre_from_the_Fermi_level_eV": {"r²SCAN+rVV10": {"Pd": -3.0, "Ta": 1.03}}}, "free_atom": {"moment_muB": {"r²SCAN+rVV10": 3.0, "PBEsol": 3.0, "RPBE": 3.0}}, "notes_on_the_results": {"doubts": ["The separate search in RPBE gave a lower barrier for exchange with a surface atom. Its saddle isn't quite r²SCAN+rVV10's, so the difference may be a missed path's, and not the functional's.", "The methods give the adatom unlike spins at its lowest site, with 1.8 μB in r²SCAN+rVV10, 0.0 μB in PBEsol and 0.4 μB in RPBE."]}, "run_times": ["r²SCAN+rVV10 relaxation of a bulk metal in the DFT code (1 atoms): 12 s on 8 vCPUs (AMD EPYC).", "r²SCAN+rVV10 relaxation of a clean slab (64 atoms): 932 s on 16 vCPUs (AMD EPYC).", "search for sites and paths on the learned potential PET-OMat-S v1.0.0 (65 atoms): 348 s on 8 vCPUs (AMD EPYC).", "r²SCAN+rVV10 single points that steer the search in the DFT code, 9 runs (65 atoms): 22 to 46 s each on one H100.", "search for sites and paths on the learned potential PET-OMat-S v1.0.0, corrected to the DFT points so far, 11 runs (65 atoms): 210 to 525 s each on 8 vCPUs (AMD EPYC, Intel Xeon).", "r²SCAN+rVV10 points that settle a minimum, and its search for lower states, in the DFT code, 3 runs (65 atoms): 70 to 126 s each on one H100.", "r²SCAN+rVV10 points that settle a saddle, and its search for lower states, in the DFT code, 4 runs (65 atoms): 98 to 138 s each on one H100.", "r²SCAN+rVV10 single point of a clean slab, with the search for lower states, in the DFT code (64 atoms): 57 s on one H100.", "r²SCAN+rVV10 states of a free atom in the DFT code (1 atoms): 152 s on 8 vCPUs (AMD EPYC).", "r²SCAN+rVV10 single points for the adatom's vibrations in the DFT code, 2 runs (65 atoms): 73 to 103 s each on one H100.", "PBEsol relaxation of a bulk metal in the DFT code (1 atoms): 8 s on 8 vCPUs (AMD EPYC).", "PBEsol relaxation of a clean slab, 2 runs (64 atoms): 44 to 1,097 s each on 16 vCPUs (AMD EPYC, Intel Xeon).", "PBEsol single point of a clean slab, with the search for lower states, in the DFT code (64 atoms): 699 s on 16 vCPUs (Intel Xeon 6975P-C).", "PBEsol states of a free atom in the DFT code (1 atoms): 26 s on 8 vCPUs (AMD EPYC).", "PBEsol points that settle a minimum, and its search for lower states, in the DFT code, 3 runs (65 atoms): 48 to 79 s each on one H100.", "PBEsol points that settle a saddle, and its search for lower states, in the DFT code, 4 runs (65 atoms): 51 to 56 s each on one H100.", "PBEsol single points that steer the search in the DFT code, 5 runs (65 atoms): 16 to 20 s each on one H100.", "RPBE relaxation of a bulk metal in the DFT code (1 atoms): 9 s on 8 vCPUs (AMD EPYC).", "RPBE relaxation of a clean slab, 2 runs (64 atoms): 64 to 651 s each on 16 vCPUs (Intel Xeon).", "RPBE single point of a clean slab, with the search for lower states, in the DFT code (64 atoms): 567 s on 16 vCPUs (AMD EPYC).", "RPBE states of a free atom in the DFT code (1 atoms): 30 s on 8 vCPUs (AMD EPYC).", "RPBE points that settle a minimum, and its search for lower states, in the DFT code, 3 runs (65 atoms): 52 to 67 s each on one H100.", "RPBE points that settle a saddle, and its search for lower states, in the DFT code, 4 runs (65 atoms): 53 to 63 s each on one H100.", "RPBE single points that steer the search in the DFT code, 5 runs (65 atoms): 15 to 24 s each on one H100."]}